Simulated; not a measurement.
{"formula": "Sm2SiO4Te", "space_group": "Pbcm", "property": "elastic stiffness", "method": {"name": "r²SCAN, from the stresses under strains of about 1% with the atoms relaxed, at 0 K", "program": "our DFT code", "known_error": "In our tests of r²SCAN on semiconductors and insulators without moments, the bulk modulus was typically 6% from the measured one (167 crystals), and the shear modulus 4%, mostly too high (57)."}, "notes": ["The constants are the independent ones, in Voigt's notation, with x along a and y in the plane of a and b.", "The first three moduli are a polycrystal's, as Hill's means of Reuss's and Voigt's bounds, and they give the sound speeds and the Debye temperature. The hydrostatic bulk modulus is a single crystal's, in the limit of zero pressure. The minimum conductivity is Cahill's estimate of what vibrations alone would carry in the same solid fully disordered, at high temperature, and isn't the crystal's.", "An elastically stable crystal can still have unstable vibrations.", "With 4f held in the core, any softening from those electrons' order or their response to a strain is left out. In our tests on 19 such crystals of trivalent lanthanides, eight of them elements, the bulk modulus was typically 4% from the measured one.", "The values leave out spin–orbit coupling.", "The remaining notes are on the crystal's structure and ground state.", "Sm is calculated as trivalent, with its 4f electrons held in the core, so their moment and levels are left out. Its PAW file is pslibrary's, regenerated with an added f projector that was set by agreement with VASP.", "Sm's empty 4f level may really lie below the conduction band, and narrow the gap.", "The gap in r²SCAN is usually too narrow, unless a real 4f level lies inside it.", "The ground state's values with spin–orbit coupling are our DFT code's without it, plus the changes that VASP finds in r²SCAN, since our DFT code can't add it with our PAW files that hold 4f electrons in the core."], "values": {"bulk_modulus_GPa": 120, "shear_modulus_GPa": 59.0, "young_modulus_GPa": 152, "poisson_ratio": 0.29, "elastically_stable": true, "elastic_constants_GPa": {"C11": 228, "C12": 94.7, "C13": 72.1, "C22": 194, "C23": 70.8, "C33": 190, "C44": 57.0, "C55": 54.2, "C66": 60.0}, "density_g_per_cm3": 6.98, "hydrostatic_bulk_modulus_GPa": 119, "bulk_modulus_bounds_GPa": [119, 121], "shear_modulus_bounds_GPa": [58.7, 59.2], "universal_anisotropy_index": 0.06, "bulk_over_shear_modulus": 2.04, "young_moduli_along_x_y_z_GPa": [173, 145, 157], "linear_compressibilities_along_x_y_z_per_TPa": [2.12, 2.88, 3.38], "longitudinal_sound_speed_km_per_s": 5.34, "transverse_sound_speed_km_per_s": 2.91, "mean_sound_speed_km_per_s": 3.24, "debye_temperature_K": 387, "minimum_lattice_thermal_conductivity_W_per_m_K": 1.0}, "measured": ["Measured on Sm2SiO4Te (orthorhombic): density 7.096 g/cm³ (single crystal, 115 K, calculated from X-ray cell).", "Measured on Sm2SiO4Te (orthorhombic): density 6.986 g/cm³ (single crystal, calculated from X-ray cell)."], "structure": {"cell": {"a": 6.239, "b": 7.13, "c": 11.138}, "sites": [["Sm", "4c", 0.1113, 0.25, 0], ["Sm", "4d", 0.388, 0.537, 0.25], ["Si", "4c", 0.6125, 0.25, 0], ["O", "8e", 0.2308, 0.5754, 0.0352], ["O", "8e", 0.4492, 0.2324, 0.6159], ["Te", "4d", 0.0963, 0.9173, 0.25]], "relaxed_in": "r²SCAN", "starting_structure": "a measured one from the Crystallography Open Database"}, "ground_state": {"method": "r²SCAN", "program": "our DFT code", "energy_above_hull_meV_per_atom": 0, "magnetic_order_without_4f_moments": "none"}, "run_times": {"this_property": ["Our DFT code, r²SCAN relaxation in a fixed cell for the elastic constants, 7 runs (32 atoms, 36 k-points): from 23 s to 2.2 min (both of those: 5 steps) on 16 vCPUs, summing to 5.9 min."]}}